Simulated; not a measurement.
{"material": "amorphous SiO₂/largely crystalline HfO₂ with an oxide layer of 75% Gd and 25% Sr", "family": "dipole layers between amorphous silica and largely crystalline hafnia", "design": {"dopant": "Sr", "codopant": "Gd", "share": 75}, "added_cations_1e14_per_cm2": {"Gd": 5.44, "Sr": 1.81}, "method": "Learned potentials made this structure. NEP89 quenched the two films, and PET-MAD relaxed them, and then, with every mass set to 25 u, melted the middle of the stack at 5000 K, held it at 3200 K for 4.5 ps, cooled it to 1400 K in 9 ps and then to 100 K, and relaxed it. r²SCAN in VASP at 420 eV (PAW, Γ point, dipole correction) then relaxed it for up to 12 steps, towards 0.12 eV/Å. Atoms tagged 0 stayed where the potentials put them, and those tagged 2 moved as one body. A threshold shift is the vacuum step of a blank, which is the same stack with a layer of HfO₂, less this stack's. The learned potential is poor for open 4f shells, so it melted Y in place of Gd, and only the DFT relaxation tells the two apart. There Gd is trivalent, with its 4f electrons held in the core, so their levels are left out of the gap. Our DFT code has no PAW file of Eu, Gd or Yb with 4f in the core, so VASP calculated these cells. The undoped ones are our DFT code's.", "check_against_measurements": "This method missed its check: for six elements, differences between mean shifts were 0.32 V off, where 0.25 was allowed and predicting no change gives 0.44. That supports a large change's direction, and not its size. The other quantities are unchecked. Measured with Gd alone, in other stacks: about −0.35 V from a cap of unknown dose, though +0.11 V without the gate's silicon overlayer (Caraveo-Frescas et al., Applied Physics Letters, 2012). Measured with Sr alone, in other stacks: the most negative of five caps of unknown dose (Kirsch et al., Applied Physics Letters, 2008), whose shifts were 0.25 to 0.6 V in size (Sivasubramani et al., VLSI Symposium 2007).", "limits": "There is no silicon channel, gate metal or fixed charge, and the layer was put at the interface by hand. The potentials have no explicit long-range electrostatics. PET-MAD's energies favour large dipoles more than r²SCAN's do, so it probably exaggerates differences between layers. The slab's free faces can set its gap. The melt's height is fixed by an assumed volume for each oxide, which the added thickness mostly repeats.", "note": "This is one small glass. Its step scatters from glass to glass by 0.6 to 1.2 V, depending on the layer, so only the mean of many is a prediction. A state's shares are of its weight inside VASP's PAW spheres, and another division would give other shares.", "zero_of_the_shifts": "The blank only adds HfO₂ to HfO₂, which should shift nothing, yet its vacuum step lies 0.26 ± 0.05 V from that of the stack with no layer, for an unknown cause. So the zero of these shifts is unsure by about that much, and those from the blank were mostly more negative than the measured ones.", "threshold_shift_of_all_cells_V": {"mean": -0.618, "standard_error": 0.074, "cells": 128, "mean_from_the_stack_with_no_layer": -0.353}, "r2SCAN": {"vacuum_step_hafnia_less_silica_eV": -0.479, "slab_gap_eV": 4.317, "highest_filled_state_shares": {"O": 0.88, "Si": 0.0, "Hf": 0.04, "Gd": 0.07, "Sr": 0.0}, "lowest_empty_state_shares": {"O": 0.15, "Si": 0.0, "Hf": 0.83, "Gd": 0.02, "Sr": 0.0}, "threshold_shift_V": -1.161, "largest_force_left_eV_per_angstrom": 0.324, "dopants": {"Gd": {"effective_coordination_number": 5.49, "oxygen_bond_angstrom": 2.301, "share_of_its_oxygens_on_Si": 0.37, "share_of_its_oxygens_on_Hf": 0.59}, "Sr": {"effective_coordination_number": 6.69, "oxygen_bond_angstrom": 2.677, "share_of_its_oxygens_on_Si": 0.38, "share_of_its_oxygens_on_Hf": 0.54}}, "Si_O_Si_bridges": 44, "oxygens_on_one_Si": 8, "O_O_bonds": 0}, "HSE06_on_that_structure": {"slab_gap_eV": 5.358}, "structure_from_the_learned_potentials": {"cell_angstrom": [10.5, 10.5, 29.0], "elements": "O O Si O Si O Si O O O O Si O Si O O Si O O O O O O Si O O O O Si O O O Si Si Si O O Si O O Si O Si O O Si Si O O Si O Si Si O Si Si O O O O O O O O O O O Si O O Si Si O O Hf Hf O O O Hf Hf O O O O Hf Hf O Hf O Hf Hf O O O O O O O Hf Hf O O O O O O O O O Hf Hf O O O Hf Hf O O Hf O Hf O O O O Hf O Hf Hf O Hf Hf O O O O O Hf O Hf O O O O O Gd Gd O Sr Gd O O O O Gd O O Gd Gd O Sr O", "tags": "0000110011101101010100000011000010000101101100111010111101000110010010101112212211121221222121112122111121111221121212222122211122211222121212211111111111111111111", "positions_angstrom": [[2.664, 7.051, 7.42], [5.564, 3.476, 7.892], [6.219, 0.589, 6.922], [2.446, 10.055, 8.832], [3.179, 3.798, 13.492], [7.936, 9.8, 9.99], [6.163, 3.412, 6.391], [1.375, 8.033, 5.388], [9.067, 10.235, 12.211], [6.779, 6.663, 9.991], [10.223, 7.867, 12.231], [8.824, 4.387, 7.209], [1.861, 3.611, 12.502], [5.514, 3.771, 11.676], [7.292, 1.156, 8.034], [0.758, 5.63, 11.157], [5.41, 6.345, 5.898], [4.183, 6.931, 9.865], [6.736, 7.254, 5.589], [0.175, 10.235, 10.023], [0.376, 8.959, 7.639], [8.032, 5.595, 7.889], [9.531, 3.603, 8.45], [0.558, 3.048, 8.472], [3.46, 4.846, 8.47], [6.916, 9.828, 6.187], [4.546, 3.124, 12.821], [6.0, 0.868, 10.538], [0.179, 8.973, 6.041], [4.008, 6.889, 5.204], [3.392, 2.081, 8.492], [5.607, 4.732, 5.574], [0.697, 4.024, 11.421], [7.649, 8.38, 6.379], [3.836, 6.4, 8.348], [9.908, 4.815, 6.069], [5.872, 1.86, 5.925], [9.257, 0.063, 10.631], [5.21, 6.528, 7.496], [1.217, 7.922, 9.976], [8.353, 3.584, 12.908], [7.77, 8.082, 7.99], [5.453, 6.775, 10.902], [9.328, 6.921, 9.864], [9.162, 8.438, 5.742], [3.307, 0.58, 7.87], [7.989, 6.816, 8.954], [8.674, 1.54, 10.262], [8.619, 2.567, 14.141], [0.934, 4.253, 5.963], [2.986, 2.907, 14.84], [4.21, 3.451, 8.756], [7.287, 0.854, 9.621], [7.95, 8.399, 13.632], [1.069, 9.261, 9.068], [9.467, 8.946, 13.228], [0.987, 2.714, 5.342], [4.782, 3.494, 10.276], [1.383, 4.032, 7.493], [1.86, 5.415, 5.33], [4.829, 0.07, 7.618], [1.013, 3.185, 10.034], [9.726, 3.686, 12.008], [2.594, 0.757, 6.415], [7.766, 3.491, 6.41], [7.048, 3.303, 11.932], [0.278, 0.039, 5.534], [2.464, 6.873, 5.8], [5.6, 7.918, 12.035], [0.528, 1.597, 7.723], [0.115, 7.078, 10.841], [1.073, 1.298, 6.193], [6.243, 3.297, 16.203], [2.314, 6.924, 19.555], [8.908, 5.241, 19.678], [2.409, 8.679, 23.376], [0.938, 8.682, 21.982], [7.422, 6.137, 16.174], [8.909, 8.69, 21.775], [2.411, 1.677, 23.375], [8.723, 8.624, 19.537], [10.039, 10.423, 20.177], [7.38, 8.834, 17.789], [1.263, 10.43, 23.796], [9.936, 1.441, 18.114], [2.41, 5.175, 23.373], [10.327, 3.428, 22.26], [2.301, 3.509, 19.825], [7.664, 5.18, 23.36], [3.708, 6.927, 23.745], [5.073, 6.929, 22.27], [3.314, 1.763, 19.679], [3.707, 10.428, 23.75], [7.636, 3.676, 19.191], [2.242, 4.92, 17.753], [10.146, 8.84, 18.105], [8.91, 1.679, 21.778], [10.016, 5.236, 18.032], [0.942, 5.177, 21.977], [5.071, 10.429, 22.272], [3.536, 5.219, 19.611], [4.8, 8.479, 18.159], [5.101, 7.308, 15.746], [5.474, 10.232, 16.459], [3.655, 8.683, 21.789], [5.015, 5.265, 17.981], [9.999, 6.988, 20.142], [4.844, 3.45, 20.05], [4.803, 10.378, 20.093], [6.185, 8.68, 21.976], [5.074, 3.428, 22.269], [0.768, 3.434, 18.167], [10.056, 3.384, 20.016], [6.187, 1.677, 21.983], [1.929, 1.664, 18.039], [10.328, 6.929, 22.258], [3.684, 8.908, 16.34], [8.96, 6.932, 23.728], [6.517, 10.427, 23.794], [7.662, 8.68, 23.361], [8.913, 5.181, 21.774], [6.335, 7.024, 17.603], [1.263, 3.429, 23.796], [8.958, 10.432, 23.738], [3.659, 1.676, 21.789], [2.266, 10.478, 20.073], [0.862, 10.479, 18.634], [7.57, 10.323, 19.866], [7.665, 1.678, 23.365], [10.325, 10.432, 22.262], [3.707, 3.424, 23.745], [6.013, 10.368, 18.447], [8.64, 1.628, 19.585], [6.187, 5.18, 21.975], [6.518, 3.432, 23.79], [1.266, 6.926, 23.791], [4.733, 6.91, 20.218], [8.958, 3.431, 23.731], [3.474, 8.61, 19.729], [3.659, 5.175, 21.789], [5.945, 3.233, 18.184], [0.941, 1.68, 21.98], [6.519, 6.931, 23.789], [7.206, 1.496, 18.054], [6.158, 0.431, 13.913], [2.344, 9.157, 17.926], [8.44, 4.06, 15.821], [3.572, 5.497, 16.054], [0.007, 3.315, 16.301], [7.886, 10.272, 15.626], [6.593, 6.668, 14.074], [2.411, 7.273, 16.172], [8.014, 4.993, 13.717], [4.644, 1.663, 18.12], [3.07, 10.457, 15.293], [6.531, 9.937, 12.156], [5.502, 5.422, 11.862], [10.128, 9.647, 14.488], [4.784, 1.43, 15.226], [0.975, 7.009, 17.87], [7.588, 6.729, 19.211], [0.991, 1.43, 15.034], [3.532, 5.295, 13.917]]}, "structure_after_r2SCAN": {"cell_angstrom": [10.5, 10.5, 29.0], "elements": "O O Si O Si O Si O O O O Si O Si O O Si O O O O O O Si O O O O Si O O O Si Si Si O O Si O O Si O Si O O Si Si O O Si O Si Si O Si Si O O O O O O O O O O O Si O O Si Si O O Hf Hf O O O Hf Hf O O O O Hf Hf O Hf O Hf Hf O O O O O O O Hf Hf O O O O O O O O O Hf Hf O O O Hf Hf O O Hf O Hf O O O O Hf O Hf Hf O Hf Hf O O O O O Hf O Hf O O O O O Gd Gd O Sr Gd O O O O Gd O O Gd Gd O Sr O", "tags": "0000110011101101010100000011000010000101101100111010111101000110010010101112212211121221222121112122111121111221121212222122211122211222121212211111111111111111111", "positions_angstrom": [[2.664, 7.051, 7.42], [5.564, 3.476, 7.892], [6.219, 0.589, 6.922], [2.446, 10.055, 8.832], [2.92, 3.855, 13.28], [7.946, 9.851, 10.048], [6.163, 3.412, 6.391], [1.375, 8.033, 5.388], [9.262, 10.376, 12.217], [6.729, 6.668, 9.98], [10.224, 7.892, 12.211], [8.824, 4.387, 7.209], [1.579, 3.382, 12.461], [5.405, 3.796, 11.678], [7.292, 1.156, 8.034], [0.693, 5.599, 11.15], [5.41, 6.345, 5.898], [4.132, 6.95, 9.846], [6.736, 7.254, 5.589], [0.174, 10.279, 9.961], [0.376, 8.959, 7.639], [8.032, 5.595, 7.889], [9.531, 3.603, 8.45], [0.558, 3.048, 8.472], [3.46, 4.846, 8.47], [6.916, 9.828, 6.187], [4.34, 3.152, 12.744], [5.954, 0.935, 10.428], [0.179, 8.973, 6.041], [4.008, 6.889, 5.204], [3.392, 2.081, 8.492], [5.607, 4.732, 5.574], [0.525, 3.993, 11.362], [7.649, 8.38, 6.379], [3.836, 6.4, 8.348], [9.908, 4.815, 6.069], [5.872, 1.86, 5.925], [9.288, 0.136, 10.63], [5.21, 6.528, 7.496], [1.182, 7.918, 9.966], [8.226, 3.595, 12.871], [7.77, 8.082, 7.99], [5.388, 6.789, 10.884], [9.288, 6.912, 9.879], [9.162, 8.438, 5.742], [3.307, 0.58, 7.87], [7.961, 6.814, 8.962], [8.678, 1.597, 10.23], [8.504, 2.547, 14.069], [0.934, 4.253, 5.963], [2.792, 3.217, 14.758], [4.21, 3.451, 8.756], [7.297, 0.897, 9.614], [7.899, 8.51, 13.394], [1.063, 9.263, 9.067], [9.464, 9.003, 13.177], [0.987, 2.714, 5.342], [4.726, 3.508, 10.269], [1.383, 4.032, 7.493], [1.86, 5.415, 5.33], [4.829, 0.07, 7.618], [0.972, 3.159, 10.02], [9.533, 3.693, 11.881], [2.594, 0.757, 6.415], [7.766, 3.491, 6.41], [6.908, 3.295, 11.929], [0.278, 0.039, 5.534], [2.464, 6.873, 5.8], [5.466, 7.946, 11.991], [0.528, 1.597, 7.723], [0.088, 7.071, 10.844], [1.073, 1.298, 6.193], [5.768, 3.536, 15.681], [1.907, 7.111, 18.995], [8.532, 5.427, 19.082], [1.991, 8.829, 22.758], [0.52, 8.832, 21.364], [7.123, 6.276, 15.996], [8.491, 8.84, 21.157], [1.993, 1.827, 22.757], [8.296, 8.753, 18.993], [9.646, 10.64, 19.567], [6.934, 8.945, 17.376], [0.845, 10.58, 23.178], [9.341, 1.298, 17.308], [1.992, 5.325, 22.755], [9.909, 3.578, 21.642], [1.967, 3.666, 19.278], [7.246, 5.33, 22.742], [3.29, 7.078, 23.127], [4.655, 7.079, 21.652], [2.903, 1.868, 19.088], [3.289, 10.578, 23.132], [7.358, 3.993, 18.173], [1.902, 5.166, 17.266], [9.698, 8.962, 17.568], [8.492, 1.829, 21.16], [9.656, 5.412, 17.436], [0.524, 5.328, 21.359], [4.653, 10.579, 21.654], [3.146, 5.414, 19.053], [4.341, 8.654, 17.638], [4.817, 7.408, 15.339], [5.136, 10.295, 15.975], [3.237, 8.833, 21.172], [4.614, 5.399, 17.503], [9.62, 7.128, 19.548], [4.488, 3.582, 19.482], [4.354, 10.571, 19.515], [5.767, 8.83, 21.358], [4.656, 3.578, 21.651], [0.525, 3.727, 17.684], [9.639, 3.494, 19.379], [5.769, 1.827, 21.365], [1.418, 1.835, 17.558], [9.91, 7.079, 21.64], [3.351, 9.054, 15.768], [8.542, 7.082, 23.11], [6.099, 10.577, 23.176], [7.244, 8.83, 22.743], [8.495, 5.331, 21.157], [5.86, 7.163, 17.277], [0.845, 3.579, 23.178], [8.54, 10.582, 23.12], [3.241, 1.826, 21.171], [1.833, 10.592, 19.453], [0.417, 10.595, 17.996], [7.173, 10.49, 19.319], [7.247, 1.828, 22.747], [9.907, 10.582, 21.644], [3.289, 3.575, 23.127], [5.599, 10.499, 17.924], [8.289, 1.697, 18.937], [5.769, 5.33, 21.357], [6.1, 3.583, 23.173], [0.848, 7.076, 23.173], [4.368, 7.066, 19.587], [8.54, 3.581, 23.113], [2.998, 8.802, 19.142], [3.241, 5.325, 21.171], [5.503, 3.409, 17.628], [0.523, 1.83, 21.362], [6.101, 7.081, 23.171], [6.73, 1.672, 17.561], [6.142, 0.649, 13.666], [1.906, 9.322, 17.284], [8.211, 4.203, 15.798], [3.287, 5.614, 15.534], [-0.157, 3.485, 15.878], [7.855, 10.649, 15.427], [6.543, 6.778, 13.904], [2.117, 7.42, 15.56], [7.952, 5.028, 13.63], [4.183, 1.819, 17.494], [2.797, 10.619, 14.731], [6.434, 9.969, 12.051], [5.44, 5.441, 11.842], [10.058, 9.602, 14.524], [4.557, 1.602, 14.856], [0.607, 7.232, 17.209], [7.18, 6.903, 18.829], [0.727, 1.65, 14.612], [3.107, 5.423, 13.354]]}, "run_times": ["melt and quench of 2 cells with the learned potential PET-MAD, 64 runs (163 atoms): 2,127 to 6,183 s each on 4 vCPUs (AMD EPYC, Intel Xeon).", "r²SCAN relaxation in VASP, 128 runs (163 atoms): 764 to 6,133 s each on 16 vCPUs (AMD EPYC, Intel Xeon).", "HSE06 single point in VASP, 4 runs (163 atoms): 1,410 to 1,821 s each on 16 vCPUs (AMD EPYC, Intel Xeon)."]}